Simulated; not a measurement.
{"formula": "Ag2BeSnS4", "space_group": "I-4", "property": "elastic stiffness", "method": {"name": "r²SCAN, from the stresses under strains of about 1% with the atoms relaxed, at 0 K", "program": "dft", "known_error": "In our tests of r²SCAN on semiconductors and insulators without moments, the bulk modulus was typically 6% from the measured one (167 crystals), and the shear modulus 4%, mostly too high (57)."}, "notes": ["The constants are the independent ones, in Voigt's notation, with x along a and y in the plane of a and b.", "The first three moduli are a polycrystal's, as Hill's means of Reuss's and Voigt's bounds, and they give the sound speeds and the Debye temperature. The hydrostatic bulk modulus is a single crystal's, in the limit of zero pressure. The minimum conductivity is Cahill's estimate of what vibrations alone would carry in the same solid fully disordered, at high temperature, and isn't the crystal's.", "An elastically stable crystal can still have unstable vibrations.", "The values leave out spin–orbit coupling.", "The remaining notes are on the crystal's structure and ground state.", "r²SCAN puts Cu's and Ag's filled d levels too high, so such a compound's gap is typically 0.6 to 1.1 eV too narrow, and can close."], "structure": {"cell": {"a": 5.734, "c": 10.321}, "sites": [["Ag", "2a", 0, 0, 0], ["Ag", "2c", 0, 0.5, 0.25], ["Be", "2b", 0, 0, 0.5], ["Sn", "2d", 0, 0.5, 0.75], ["S", "8g", 0.2079, 0.2273, 0.6133]], "relaxed_in": "r²SCAN", "starting_structure": "a calculated one from the Alexandria database"}, "values": {"bulk_modulus_GPa": 66.1, "shear_modulus_GPa": 20.1, "young_modulus_GPa": 54.7, "poisson_ratio": 0.36, "elastically_stable": true, "elastic_constants_GPa": {"C11": 88.0, "C12": 58.3, "C13": 56.8, "C33": 77.2, "C44": 23.3, "C66": 32.9, "C16": -0.3}, "density_g_per_cm3": 4.62, "hydrostatic_bulk_modulus_GPa": 65.9, "bulk_modulus_bounds_GPa": [65.9, 66.3], "shear_modulus_bounds_GPa": [18.8, 21.3], "universal_anisotropy_index": 0.67, "bulk_over_shear_modulus": 3.29, "young_moduli_along_x_y_z_GPa": [40.3, 40.3, 33.1], "linear_compressibilities_along_x_y_z_per_TPa": [4.21, 4.21, 6.75], "longitudinal_sound_speed_km_per_s": 4.49, "transverse_sound_speed_km_per_s": 2.09, "mean_sound_speed_km_per_s": 2.35, "debye_temperature_K": 253, "minimum_lattice_thermal_conductivity_W_per_m_K": 0.63}, "ground_state": {"method": "r²SCAN", "program": "dft", "energy_above_hull_meV_per_atom": 2, "magnetic_order": "none"}, "run_times": {"this_property": ["r²SCAN relaxation in a fixed cell for the elastic constants, 4 runs (8 atoms, 5×5×5 k-mesh): from 12 s (5 steps) to 68 s (7 steps) on 16 vCPUs (AMD EPYC), summing to 2.0 min.", "r²SCAN relaxation in a fixed cell for the elastic constants (8 atoms, 5×5×5 k-mesh, 2 steps): 10 s on 4 vCPUs (AMD EPYC).", "Together these used 32 vCPU-minutes."]}}